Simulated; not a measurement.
{"formula": "LaBi3Se6", "space_group": "P2_1/m", "property": "point defect", "of": {"defect": "N on Se's site", "site": ["Se", "2e", 0.9669, 0.25, 0.1111]}, "method": {"name": "r²SCAN+rVV10 supercell at one k-point, searched from several starting structures in PBEsol, corrected for its size, and set against HSE06's band edges", "program": "VASP 6.6.1, with our DFT code for the band edges and the permittivity, and pydefect 0.10.1 for the correction", "known_error": "Twenty-four acceptors' levels were 0.26 eV from measured ones on average, and mostly too deep; formation energies were 0.5 eV off for Schottky and Frenkel pairs, nearly all in halides, and a like calculation of neutral oxygen vacancies was 0.8 eV off."}, "notes": ["N₂ is taken as no richer than at 1000 K and 1 bar, and all else is at 0 K.", "The remaining notes are on the crystal's structure and ground state.", "Without spin–orbit coupling, the gap in r²SCAN+rVV10 of a compound of Pb, Bi or Po can be far wider than the real one, as it is in PbTe and Bi₂Te₃.", "With spin–orbit coupling a gap in r²SCAN+rVV10 is usually too narrow, so it needn't be nearer the real one than the gap without."], "caution": "Some of these results are doubtful; see the notes after them.", "values": {"host_band_gap_eV": 1.57, "stable_charges": [2, -1], "further_charges_may_be_stable": true, "transition_levels": [{"charges": "+2/-1", "above_valence_band_eV": 0.26, "below_conduction_band_eV": 1.31}], "formation_energy_with_fermi_level_at_valence_band_top_eV": {"+3": 3.65, "+2": 2.96, "+1": 3.26, "-1": 3.73}, "formation_energy_with_fermi_level_in_mid_gap_eV": 2.95, "growth_for_these_energies": {"favours_the_defect": "most", "chemical_potentials_from_elements_at_0_K_eV": {"N": -1.03, "Se": -0.73}, "in_equilibrium_with": ["elemental Bi", "N₂ gas at 1000 K and 1 bar", "solid Bi₂Se₃ from the Materials Project"]}, "unpaired_electrons": {"+2": 1, "-1": 0}}, "structure": {"cell": {"a": 12.213, "b": 4.164, "c": 12.117, "beta": 108.36}, "sites": [["La", "2e", 0.1918, 0.25, 0.0419], ["Bi", "2e", 0.3385, 0.25, 0.4434], ["Bi", "2e", 0.5978, 0.25, 0.1505], ["Bi", "2e", 0.9711, 0.25, 0.6905], ["Se", "2e", 0.1193, 0.25, 0.4758], ["Se", "2e", 0.2439, 0.25, 0.8015], ["Se", "2e", 0.5723, 0.25, 0.3958], ["Se", "2e", 0.6065, 0.25, 0.9229], ["Se", "2e", 0.7701, 0.25, 0.7508], ["Se", "2e", 0.9669, 0.25, 0.1111]], "relaxed_in": "r²SCAN+rVV10", "starting_structure": "a calculated one from the Alexandria database"}, "ground_state": {"method": "r²SCAN+rVV10", "program": "our DFT code", "energy_above_hull_meV_per_atom": 3, "magnetic_order": "none"}, "notes_on_the_results": {"notes": ["Charges from +3 to −1 were calculated, in a supercell of 60 atoms whose images lie 12.1 Å apart. There, at one mean-value k-point, away from Γ, VASP relaxed 18 defect structures with PBEsol, and then, with r²SCAN+rVV10, the best at each charge that the defect held. A relaxation stops, often at its first step in the second functional, once it is predicted to gain under 4 meV more in the first or 8 meV in the second, and that gain is counted. One that runs out of steps may have up to 50 meV left. The size correction (after Kumagai and Oba) uses a static permittivity of 24 to 43 by axis. Of three sites it is on the one that is lowest at a charge of −1, by 0.02 and 0.22 eV in PBEsol. Its other charges were started only there, and on another site its levels may differ. Of the six sites that Se has, only three were calculated.", "Aligned by the mean electrostatic potential, HSE06's valence-band top lies 0.18 eV below r²SCAN+rVV10's, and its conduction-band bottom 0.10 eV above r²SCAN+rVV10's, whose gap is 1.29 eV with the supercell's settings. These values leave out spin–orbit coupling, which narrows the ground state's gap by 0.72 eV. Unless it is said below, a deep level stays put while those edges move, so its depth changes by that edge's shift.", "The level (+2/−1) takes more than one electron at once (negative U), and there the charge +1 lies 0.04 eV higher and 0 lies 0.25 eV higher by a hydrogen-like estimate.", "At a charge of −1, it has 3 La at 2.27 to 2.30 Å and 2 Se at 3.41 Å, where Se had 3 La at 3.04 to 3.11 Å, 2 Bi at 3.09 Å and 2 Se at 3.69 Å (of which 2 Bi are now 3.83 to 3.91 Å away), and lies 0.8 Å off the site, and one La atom has moved 0.9 Å towards the defect's site. At a charge of +2, with one unpaired electron and 69% of the atoms' spin on one N, it has 2 Se at 1.89 to 3.32 Å and 2 La at 2.51 to 2.53 Å, where Se had 3 La at 3.04 to 3.11 Å, 2 Bi at 3.09 Å and 2 Se at 3.69 Å (of which 1 La is now 3.75 Å away and 2 Bi are now 3.91 to 4.90 Å away), and lies 1.6 Å off the site.", "These energies put the crystal 3 meV per atom above its competing phases of other formulas, which is within the functional's error, so it is taken as level with them, which narrows the chemical potentials' range or fixes them.", "That near the valence-band top, and at so high a charge, (+2/−1) may not lie in the gap at all, given the error of the correction for the cell's size.", "At a charge of +3, where it isn't stable, the last carriers may be the band's own, which only so small a cell holds near the defect. Only the nearest neighbours are listed, so longer bonds may be left out.", "The remaining notes are on the crystal's structure and ground state.", "The ground state's band edges weren't searched for again with spin–orbit coupling, so its gap with that may be too wide."]}, "run_times": {"this_property": ["Our DFT code, r²SCAN single point (20 atoms, 18 k-points): 16 s on 4 vCPUs (AMD EPYC).", "Our DFT code, r²SCAN single point (20 atoms, 81 k-points): 19 s on 16 vCPUs (Intel Xeon).", "Our DFT code, r²SCAN single point with band energies, 2 runs (20 atoms, 18 k-points): 16 s (bands at 34 k-points) and 33 s (bands at 67 k-points) on 16 vCPUs (AMD EPYC).", "Our DFT code, r²SCAN single point with band energies, 2 runs (20 atoms): 26 s (18 k-points, bands at 11 k-points) and 33 s (36 k-points, bands at 4 k-points) on 4 vCPUs (AMD EPYC).", "Our DFT code, HSE06 single point with band energies (20 atoms, 36 k-points, bands at 4 k-points): 94 min on 32 vCPUs (AMD EPYC).", "Our DFT code, r²SCAN DFPT Γ-point phonons, permittivity and Born charges with their ground state (20 atoms, 48 k-points, further k-points of its own for the field's response): 6.4 min on 16 vCPUs (AMD EPYC).", "pydefect, finite-size charge corrections, 20 runs: 2 to 3 s each on 4 vCPUs (AMD EPYC), summing to 49 s.", "Its runs, timed or not, include those on the perfect crystal, and any on an element, but not those behind its hull of competing phases."]}}